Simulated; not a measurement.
{"formula": "ThPtGa", "space_group": "P-62m", "property": "electron–phonon coupling and superconductivity", "method": {"name": "Harmonic phonons and their coupling to the electrons by linear response in PBEsol, with spin–orbit coupling, and then the isotropic Eliashberg equations, with an assumed μ* of 0.13, the conventional value (arXiv:cond-mat/9604124), which we take at the phonons' root mean square energy", "program": "dft", "known_error": "In our tests on 11 heavy superconductors it gave 0.4 to 3.4 times the measured transition temperatures, and typically 0.8 times."}, "notes": ["The mesh of phonons stands for a supercell 12 Å wide. The electrons' smearing of 0.4 eV, with which the phonons were calculated, can hide a weak charge-density wave. For the sums over the Fermi surface, the phonons and their coupling were interpolated onto a much denser mesh.", "With an eighth of the points on the mesh for the Fermi surface, λ comes out within 1%. The full mesh's density of states is within 3% of the converged one. The phonons' own mesh wasn't refined. At q = (0, 0, 0.5) and q = (0.5, 0, 0.5) in the reciprocal axes of the cell that is given, where a distortion would double the primitive cell, the phonons are merely interpolated, so an instability there could be missed.", "A transition temperature of zero means that none was found down to 0.1 K.", "It's in PBEsol since we don't run r²SCAN's linear response with spin–orbit coupling."], "caution": "Some of these results are doubtful; see the notes after them.", "structure": {"cell": {"a": 7.347, "c": 4.092}, "sites": [["Th", "3f", 0.4146, 0, 0], ["Pt", "1a", 0, 0, 0], ["Pt", "2d", "1/3", "2/3", 0.5], ["Ga", "3g", 0.7609, 0, 0.5]], "relaxed_in": "r²SCAN", "starting_structure": "a calculated one from the Materials Project"}, "values": {"electron_phonon_coupling_lambda": 0.25, "lambda_by_the_element_that_moves": {"Th": 0.1, "Pt": 0.1, "Ga": 0.05}, "three_lowest_branches_share_of_lambda_percent": 31, "most_strongly_coupled_share_of_the_zone_that_gives_half_of_lambda_percent": 42, "superconducting_temperature_K": 0.0, "superconducting_temperature_at_other_mu_star_K": {"0.10": 0, "0.16": 0}, "superconducting_temperature_anisotropic_K": 0.0, "sommerfeld_coefficient_with_phonon_enhancement_mJ_per_K2_per_mol_of_formula_units": 3.1, "states_of_both_spins_at_fermi_level_per_eV_per_atom": 0.36, "plasma_energy_eV": 2.6, "root_mean_square_fermi_speed_1e6_m_per_s": 0.39, "coupling_weighted_logarithmic_mean_phonon_energy_meV": 10, "coupling_weighted_root_mean_square_phonon_energy_meV": 12, "lambda_times_mean_square_phonon_energy_meV2": 36, "phonon_energy_below_which_half_of_lambda_lies_meV": 11, "highest_phonon_energy_meV": 23}, "ground_state": {"method": "r²SCAN", "program": "dft", "energy_above_hull_meV_per_atom": 0, "magnetic_order": "none"}, "notes_on_the_results": {"notes": ["The values aren't for the structure given, but for the one to which it relaxes again in PBEsol without spin–orbit coupling, where its volume is 2.8% smaller.", "The remaining notes are on the crystal's structure and ground state.", "Learned potentials relaxed some other structures of this formula and put them higher, and DFT didn't calculate them, so one may still be lower."]}, "run_times": {"this_property": ["PBEsol single point, 2 runs (9 atoms): 9 s (54 k-points) and 17 s (588 k-points) on 4 vCPUs (Intel Xeon).", "PBEsol relaxation (9 atoms, 225 k-points, 5 steps): 15 s on 4 vCPUs (Intel Xeon).", "PBEsol+SOC DFPT electron–phonon coupling with its ground state, Boltzmann resistivity and Eliashberg equations (9 atoms, 324 k-points, 12-point q-mesh, 6,144-point fine k- and q-mesh): 53 min on 60 vCPUs (Intel Xeon).", "Together these used 53 vCPU-hours."]}}